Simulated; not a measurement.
{"formula": "HfSb", "space_group": "P2_13", "property": "Mössbauer parameters", "of": {"nucleus": "121Sb"}, "method": {"name": "r²SCAN", "program": "dft", "known_error": "In our tests its isomer shifts missed 16 measured ones by 0.5 mm/s on average, and its quadrupole couplings missed 83 measured ones of various elements, three of them Sb's, by 10% in the median."}, "notes": ["The parameters are for atoms at rest. Velocities are for the γ ray of 37.13 keV. The coupling is eQVzz, for the ground level's tabulated quadrupole moment Q of −543 mb (Stone, IAEA, INDC(NDS)-0833, 2021).", "The isomer shift is against InSb, from the density at the nucleus by a straight line that is fitted to the measured shifts of 16 sites. In our tests that line put InSb itself at +0.47 mm/s, and not at zero. How well it ranks similar crystals hasn't been tested.", "Spin–orbit coupling is left out, which can move the gradients at and beside Hf and Sb. In our tests it moved some heavy elements' by next to nothing, and Bi's in Bi₂Se₃ by over half.", "The remaining notes are on the crystal's structure and ground state.", "A real form can lie above another if it is made at high pressure or temperature. DFT can also misrank two forms, as r²SCAN puts rutile above anatase, and hcp Co above bcc."], "structure": {"cell": {"a": 5.611}, "sites": [["Hf", "4a", 0.106, 0.106, 0.106], ["Sb", "4a", 0.4068, 0.4068, 0.4068]], "relaxed_in": "r²SCAN", "starting_structure": "a calculated one from the Materials Project"}, "values": {"sites": {"Sb": {"isomer_shift_mm_per_s": 1.15, "quadrupole_coupling_mm_per_s": 2.21, "Vzz_1e21_V_per_m2": -5.04, "asymmetry": 0, "Vzz_axis": "along ⟨111⟩ (towards a neighbouring Hf)"}}}, "ground_state": {"method": "r²SCAN", "program": "dft", "energy_above_hull_meV_per_atom": 12, "magnetic_order": "none"}, "notes_on_the_results": {"notes": ["By Löwdin's projections, Sb's valence shell holds 1.51 s and 3.55 p electrons, of which the p orbital along the axis of Vzz holds 1.20 electrons, and the two across it 1.17 each on average. These counts move charge from anions to cations, so they compare only between sites with like neighbours, and to about 0.03 electron. In our tests an imbalance of under 0.2 electron followed the gradient poorly. In a few test crystals an s electron was worth about −19 mm/s of shift, and a p electron +1.", "The remaining notes are on the crystal's structure and ground state.", "The crystal lies 12 meV per atom above another structure of this formula, one from the Materials Project in space group Cmcm."]}, "run_times": {"this_property": ["r²SCAN single point with electric field gradients (8 atoms, 2,662 k-points): 19 s on 16 vCPUs (AMD EPYC).", "r²SCAN single point with electric field gradients (8 atoms, 1,024 k-points): 37 s on 4 vCPUs (AMD EPYC).", "r²SCAN single point (8 atoms, 500 k-points): 32 s on 4 vCPUs (AMD EPYC).", "Together these used 9.7 vCPU-minutes."]}}